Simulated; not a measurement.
{"material": "amorphous Ga₀.₉Y₀.₁O₁.₅ on 4H-SiC", "family": "amorphous insulators on GaN and silicon carbide", "design": {"channel": "4H-SiC", "host": "Ga", "guest": "Y", "share": 0.1, "nitrogen": 0}, "what": "one periodic stack of amorphous Ga₀.₉Y₀.₁O₁.₅ and 4H-SiC(0001), with two interfaces", "formula": "Ga40Y4C120H24O78Si120", "method": "Quenched from the melt with the learned potential PET-MAD, and partly relaxed in r²SCAN with the channel's inner planes held. The barriers use this stack's line-up, HSE06 edges for the channel, and dielectric-dependent PBE0 edges for the vibrating glass. The channel is two mirrored halves, whose backs are capped with hydrogen and face each other across a gap.", "check_against_measurements": {"summary": "Barriers for holes were compared with 18 photoemission values from three groups, mostly of simple oxides on GaN. A change of insulator within one group's values was 0.63 eV off, against 1.03 eV for predicting no change, but among the metal oxides alone it was hardly better than predicting no change. Barriers for electrons failed the same check (1.6 eV off, no better than no change), and oxynitrides, the interface's own dipole and the other properties are unchecked.", "properties": {"barrier for holes": {"bar": "missed, with an error in a change of 0.63 eV, where 0.5 was allowed and predicting no change gives 1.03", "least_change_taken_as_resolved": "0.65 eV"}}, "failed": {"barrier for electrons": "an error in a change of 1.63 eV, against a bar of 0.50 and 1.60 for predicting no change"}}, "caveats": ["The hybrid's gaps of these glasses can miss those of real films by about 2 eV either way. Silica's is 9.9 eV against a measured 8.9 (Afanas'ev and Stesmans, 2000), and MgO's barriers on GaN are 2.3 eV for holes and 0.1 for electrons, against a measured 1.2 and 2.8 (Supardan and colleagues, 2019)."], "caution": "Some of these results are doubtful; see the notes after them.", "quench_ps": 14.1, "barriers_ev": {"electrons": -0.635, "holes": 2.368}, "r2scan_gap_at_one_k_point_ev": 2.17, "largest_force_left_ev_angstrom": 0.113, "structure_from_learned_potential": {"lattice_angstrom": [[9.228, 5.328, 0.0], [-9.228, 5.328, 0.0], [0.0, 0.0, 45.048]], "sites_fractional": [["Si", 0.0002, 0.4967, 0.6085], ["Si", 0.1706, 0.8315, 0.6076], ["Si", 0.0035, 0.9985, 0.6085], ["Si", 0.1665, 0.3315, 0.6068], ["Si", 0.3307, 0.6646, 0.6076], ["Si", 0.3339, 0.1659, 0.6081], ["Si", 0.4963, 0.4995, 0.6091], ["Si", 0.6697, 0.8396, 0.6121], ["Si", 0.5013, 0.0014, 0.6086], ["Si", 0.6639, 0.3314, 0.6091], ["Si", 0.8378, 0.6678, 0.6075], ["Si", 0.837, 0.168, 0.6089], ["C", 0.1657, 0.6643, 0.5937], ["C", 0.335, 0.0001, 0.5942], ["C", 0.1671, 0.1647, 0.594], ["C", 0.3335, 0.5, 0.5939], ["C", 0.5012, 0.8333, 0.5958], ["C", 0.4998, 0.3346, 0.5948], ["C", 0.667, 0.6686, 0.5968], ["C", 0.8357, 0.9995, 0.5954], ["C", 0.6684, 0.1678, 0.5948], ["C", 0.8321, 0.4975, 0.5951], ["C", 0.0032, 0.8331, 0.594], ["C", 0.0007, 0.3326, 0.5938], ["Si", 0.1664, 0.6662, 0.5522], ["Si", 0.3337, 1.0, 0.5524], ["Si", 0.1664, 0.1659, 0.5523], ["Si", 0.3336, 0.5001, 0.5522], ["Si", 0.5007, 0.8335, 0.5532], ["Si", 0.5, 0.3337, 0.5527], ["Si", 0.6664, 0.6675, 0.5534], ["Si", 0.8334, 0.9996, 0.5532], ["Si", 0.667, 0.1671, 0.5528], ["Si", 0.8328, 0.4991, 0.5528], ["Si", 0.0006, 0.8335, 0.5523], ["Si", 0.9998, 0.3331, 0.5523], ["C", 0.1667, 0.5, 0.5386], ["C", 0.3333, 0.8333, 0.5386], ["C", 0.1667, 1.0, 0.5386], ["C", 0.3333, 0.3333, 0.5386], ["C", 0.5, 0.6667, 0.5386], ["C", 0.5, 0.1667, 0.5386], ["C", 0.6667, 0.5, 0.5386], ["C", 0.8333, 0.8333, 0.5386], ["C", 0.6667, 1.0, 0.5386], ["C", 0.8333, 0.3333, 0.5386], ["C", 0.0, 0.6667, 0.5386], ["C", 0.0, 0.1667, 0.5386], ["Si", 0.1667, 0.5, 0.4965], ["Si", 0.3333, 0.8333, 0.4965], ["Si", 0.1667, 1.0, 0.4965], ["Si", 0.3333, 0.3333, 0.4965], ["Si", 0.5, 0.6667, 0.4965], ["Si", 0.5, 0.1667, 0.4965], ["Si", 0.6667, 0.5, 0.4965], ["Si", 0.8333, 0.8333, 0.4965], ["Si", 0.6667, 1.0, 0.4965], ["Si", 0.8333, 0.3333, 0.4965], ["Si", 0.0, 0.6667, 0.4965], ["Si", 0.0, 0.1667, 0.4965], ["C", 0.1667, 0.6667, 0.4825], ["C", 0.3333, 0.0, 0.4825], ["C", 0.1667, 0.1667, 0.4825], ["C", 0.3333, 0.5, 0.4825], ["C", 0.5, 0.8333, 0.4825], ["C", 0.5, 0.3333, 0.4825], ["C", 0.6667, 0.6667, 0.4825], ["C", 0.8333, 0.0, 0.4825], ["C", 0.6667, 0.1667, 0.4825], ["C", 0.8333, 0.5, 0.4825], ["C", 0.0, 0.8333, 0.4825], ["C", 0.0, 0.3333, 0.4825], ["Si", 0.1667, 0.6667, 0.4406], ["Si", 0.3333, 0.0, 0.4406], ["Si", 0.1667, 0.1667, 0.4406], ["Si", 0.3333, 0.5, 0.4406], ["Si", 0.5, 0.8333, 0.4406], ["Si", 0.5, 0.3333, 0.4406], ["Si", 0.6667, 0.6667, 0.4406], ["Si", 0.8333, 0.0, 0.4406], ["Si", 0.6667, 0.1667, 0.4406], ["Si", 0.8333, 0.5, 0.4406], ["Si", 0.0, 0.8333, 0.4406], ["Si", 0.0, 0.3333, 0.4406], ["C", 1.0, 0.5, 0.4268], ["C", 0.1667, 0.8333, 0.4268], ["C", 0.0, 0.0, 0.4268], ["C", 0.1667, 0.3333, 0.4268], ["C", 0.3333, 0.6667, 0.4268], ["C", 0.3333, 0.1667, 0.4268], ["C", 0.5, 0.5, 0.4268], ["C", 0.6667, 0.8333, 0.4268], ["C", 0.5, 1.0, 0.4268], ["C", 0.6667, 0.3333, 0.4268], ["C", 0.8333, 0.6667, 0.4268], ["C", 0.8333, 0.1667, 0.4268], ["Si", 1.0, 0.5, 0.3848], ["Si", 0.1667, 0.8333, 0.3848], ["Si", 0.0, 0.0, 0.3848], ["Si", 0.1667, 0.3333, 0.3848], ["Si", 0.3333, 0.6667, 0.3848], ["Si", 0.3333, 0.1667, 0.3848], ["Si", 0.5, 0.5, 0.3848], ["Si", 0.6667, 0.8333, 0.3848], ["Si", 0.5, 1.0, 0.3848], ["Si", 0.6667, 0.3333, 0.3848], ["Si", 0.8333, 0.6667, 0.3848], ["Si", 0.8333, 0.1667, 0.3848], ["C", 0.1667, 0.6667, 0.3708], ["C", 0.3333, 0.0, 0.3708], ["C", 0.1667, 0.1667, 0.3708], ["C", 0.3333, 0.5, 0.3708], ["C", 0.5, 0.8333, 0.3708], ["C", 0.5, 0.3333, 0.3708], ["C", 0.6667, 0.6667, 0.3708], ["C", 0.8333, 0.0, 0.3708], ["C", 0.6667, 0.1667, 0.3708], ["C", 0.8333, 0.5, 0.3708], ["C", 0.0, 0.8333, 0.3708], ["C", 0.0, 0.3333, 0.3708], ["H", 0.1667, 0.6667, 0.347], ["H", 0.3333, 0.0, 0.347], ["H", 0.1667, 0.1667, 0.347], ["H", 0.3333, 0.5, 0.347], ["H", 0.5, 0.8333, 0.347], ["H", 0.5, 0.3333, 0.347], ["H", 0.6667, 0.6667, 0.347], ["H", 0.8333, 0.0, 0.347], ["H", 0.6667, 0.1667, 0.347], ["H", 0.8333, 0.5, 0.347], ["H", 0.0, 0.8333, 0.347], ["H", 0.0, 0.3333, 0.347], ["Si", 0.9988, 0.5027, 0.9998], ["Si", 0.1684, 0.8419, 0.9997], ["Si", 0.9988, 0.0038, 0.0003], ["Si", 0.1648, 0.3365, 0.9992], ["Si", 0.3335, 0.6708, 0.9993], ["Si", 0.3369, 0.1744, 0.9998], ["Si", 0.5026, 0.5043, 0.9989], ["Si", 0.6668, 0.8359, 0.999], ["Si", 0.4997, 0.0037, 0.9999], ["Si", 0.6692, 0.3361, 0.9999], ["Si", 0.8351, 0.6704, 0.0006], ["Si", 0.8335, 0.1699, 0.0006], ["C", 0.1657, 0.6714, 0.0131], ["C", 0.335, 0.0056, 0.0139], ["C", 0.1679, 0.17, 0.0133], ["C", 0.3345, 0.5028, 0.013], ["C", 0.5014, 0.8375, 0.0135], ["C", 0.5031, 0.3383, 0.0136], ["C", 0.6675, 0.6703, 0.0135], ["C", 0.8323, 0.0029, 0.0139], ["C", 0.6669, 0.1692, 0.014], ["C", 0.8331, 0.5029, 0.0141], ["C", 0.0006, 0.8374, 0.0141], ["C", 0.9992, 0.3366, 0.0142], ["Si", 0.1664, 0.6675, 0.0553], ["Si", 0.3335, 0.0008, 0.0558], ["Si", 0.167, 0.1673, 0.0555], ["Si", 0.3336, 0.5004, 0.0552], ["Si", 0.5004, 0.8341, 0.0555], ["Si", 0.5005, 0.3343, 0.0557], ["Si", 0.6665, 0.6673, 0.0556], ["Si", 0.8329, 0.0003, 0.0558], ["Si", 0.6666, 0.167, 0.0559], ["Si", 0.8332, 0.5003, 0.0559], ["Si", 0.0002, 0.834, 0.0559], ["Si", 1.0, 0.334, 0.0558], ["C", 0.1667, 0.5, 0.0697], ["C", 0.3333, 0.8333, 0.0697], ["C", 0.1667, 1.0, 0.0697], ["C", 0.3333, 0.3333, 0.0697], ["C", 0.5, 0.6667, 0.0697], ["C", 0.5, 0.1667, 0.0697], ["C", 0.6667, 0.5, 0.0697], ["C", 0.8333, 0.8333, 0.0697], ["C", 0.6667, 1.0, 0.0697], ["C", 0.8333, 0.3333, 0.0697], ["C", 0.0, 0.6667, 0.0697], ["C", 0.0, 0.1667, 0.0697], ["Si", 0.1667, 0.5, 0.1118], ["Si", 0.3333, 0.8333, 0.1118], ["Si", 0.1667, 1.0, 0.1118], ["Si", 0.3333, 0.3333, 0.1118], ["Si", 0.5, 0.6667, 0.1118], ["Si", 0.5, 0.1667, 0.1118], ["Si", 0.6667, 0.5, 0.1118], ["Si", 0.8333, 0.8333, 0.1118], ["Si", 0.6667, 1.0, 0.1118], ["Si", 0.8333, 0.3333, 0.1118], ["Si", 0.0, 0.6667, 0.1118], ["Si", 0.0, 0.1667, 0.1118], ["C", 0.1667, 0.6667, 0.1258], ["C", 0.3333, 0.0, 0.1258], ["C", 0.1667, 0.1667, 0.1258], ["C", 0.3333, 0.5, 0.1258], ["C", 0.5, 0.8333, 0.1258], ["C", 0.5, 0.3333, 0.1258], ["C", 0.6667, 0.6667, 0.1258], ["C", 0.8333, 0.0, 0.1258], ["C", 0.6667, 0.1667, 0.1258], ["C", 0.8333, 0.5, 0.1258], ["C", 0.0, 0.8333, 0.1258], ["C", 0.0, 0.3333, 0.1258], ["Si", 0.1667, 0.6667, 0.1677], ["Si", 0.3333, 0.0, 0.1677], ["Si", 0.1667, 0.1667, 0.1677], ["Si", 0.3333, 0.5, 0.1677], ["Si", 0.5, 0.8333, 0.1677], ["Si", 0.5, 0.3333, 0.1677], ["Si", 0.6667, 0.6667, 0.1677], ["Si", 0.8333, 0.0, 0.1677], ["Si", 0.6667, 0.1667, 0.1677], ["Si", 0.8333, 0.5, 0.1677], ["Si", 0.0, 0.8333, 0.1677], ["Si", 0.0, 0.3333, 0.1677], ["C", 1.0, 0.5, 0.1815], ["C", 0.1667, 0.8333, 0.1815], ["C", 0.0, 0.0, 0.1815], ["C", 0.1667, 0.3333, 0.1815], ["C", 0.3333, 0.6667, 0.1815], ["C", 0.3333, 0.1667, 0.1815], ["C", 0.5, 0.5, 0.1815], ["C", 0.6667, 0.8333, 0.1815], ["C", 0.5, 1.0, 0.1815], ["C", 0.6667, 0.3333, 0.1815], ["C", 0.8333, 0.6667, 0.1815], ["C", 0.8333, 0.1667, 0.1815], ["Si", 1.0, 0.5, 0.2236], ["Si", 0.1667, 0.8333, 0.2236], ["Si", 0.0, 0.0, 0.2236], ["Si", 0.1667, 0.3333, 0.2236], ["Si", 0.3333, 0.6667, 0.2236], ["Si", 0.3333, 0.1667, 0.2236], ["Si", 0.5, 0.5, 0.2236], ["Si", 0.6667, 0.8333, 0.2236], ["Si", 0.5, 1.0, 0.2236], ["Si", 0.6667, 0.3333, 0.2236], ["Si", 0.8333, 0.6667, 0.2236], ["Si", 0.8333, 0.1667, 0.2236], ["C", 0.1667, 0.6667, 0.2376], ["C", 0.3333, 0.0, 0.2376], ["C", 0.1667, 0.1667, 0.2376], ["C", 0.3333, 0.5, 0.2376], ["C", 0.5, 0.8333, 0.2376], ["C", 0.5, 0.3333, 0.2376], ["C", 0.6667, 0.6667, 0.2376], ["C", 0.8333, 0.0, 0.2376], ["C", 0.6667, 0.1667, 0.2376], ["C", 0.8333, 0.5, 0.2376], ["C", 0.0, 0.8333, 0.2376], ["C", 0.0, 0.3333, 0.2376], ["H", 0.1667, 0.6667, 0.2613], ["H", 0.3333, 0.0, 0.2613], ["H", 0.1667, 0.1667, 0.2613], ["H", 0.3333, 0.5, 0.2613], ["H", 0.5, 0.8333, 0.2613], ["H", 0.5, 0.3333, 0.2613], ["H", 0.6667, 0.6667, 0.2613], ["H", 0.8333, 0.0, 0.2613], ["H", 0.6667, 0.1667, 0.2613], ["H", 0.8333, 0.5, 0.2613], ["H", 0.0, 0.8333, 0.2613], ["H", 0.0, 0.3333, 0.2613], ["O", 0.3277, 0.3561, 0.8127], ["O", 0.0499, 0.1939, 0.7545], ["O", 0.0886, 0.8648, 0.8559], ["Ga", 0.4437, 0.5952, 0.7279], ["Ga", 0.9934, 0.8536, 0.9396], ["Ga", 0.6604, 0.1655, 0.9395], ["O", 0.6971, 0.0497, 0.9135], ["O", 0.9587, 0.3337, 0.7081], ["Ga", 0.6602, 0.2697, 0.784], ["O", 0.0047, 0.4913, 0.6441], ["O", 0.909, 0.7177, 0.8058], ["O", 0.1888, 0.6882, 0.8764], ["Ga", 0.2235, 0.3327, 0.7756], ["Ga", 0.0175, 0.6935, 0.8323], ["O", 0.7582, 0.1039, 0.8217], ["O", 0.3356, 0.6824, 0.9641], ["O", 0.5038, 0.0062, 0.6447], ["Ga", 0.3176, 0.0785, 0.7797], ["Y", 0.8268, 0.1618, 0.8717], ["O", 0.3539, 0.1888, 0.9629], ["O", 0.4901, 0.1009, 0.7961], ["O", 0.0349, 0.6097, 0.7524], ["O", 0.6783, 0.5101, 0.9192], ["O", 0.1587, 0.4943, 0.9131], ["Ga", 0.2662, 0.733, 0.6743], ["O", 0.8706, 0.0266, 0.7021], ["O", 0.52, 0.6575, 0.9071], ["Ga", 0.6334, 0.7885, 0.7793], ["Ga", 0.9588, 0.4688, 0.6824], ["Ga", 0.5596, 0.9907, 0.816], ["O", 0.4833, 0.4981, 0.6464], ["O", 0.0207, 0.9901, 0.6453], ["O", 0.3083, 0.5259, 0.7586], ["Ga", 0.853, 0.5228, 0.9355], ["O", 0.1485, 0.3306, 0.9638], ["O", 0.9891, 0.1755, 0.9145], ["Ga", 0.2946, 0.9771, 0.7134], ["Ga", 0.3087, 0.466, 0.667], ["Ga", 0.1485, 0.8341, 0.8919], ["O", 0.02, 0.3568, 0.8593], ["O", 0.6765, 0.3326, 0.9629], ["O", 0.4278, 0.1697, 0.7004], ["Ga", 0.7044, 0.4091, 0.8529], ["Ga", 0.3337, 0.0263, 0.9405], ["Ga", 0.0328, 0.2127, 0.715], ["O", 0.9533, 0.8435, 0.7466], ["O", 0.6615, 0.2269, 0.8662], ["O", 0.3379, 0.1658, 0.6444], ["O", 0.7899, 0.4384, 0.7003], ["O", 0.3333, 0.5464, 0.8544], ["O", 0.5969, 0.6101, 0.7872], ["O", 0.6786, 0.8597, 0.6486], ["O", 0.4922, 0.8286, 0.7918], ["Ga", 0.0153, 0.81, 0.6674], ["Ga", 0.1887, 0.0571, 0.843], ["O", 0.7895, 0.2225, 0.7652], ["O", 0.3434, 0.9178, 0.9071], ["Ga", 0.4729, 0.0825, 0.8791], ["O", 0.8438, 0.1736, 0.6447], ["O", 0.8268, 0.9464, 0.7841], ["O", 0.3402, 0.2435, 0.76], ["O", 0.1862, 0.6937, 0.8159], ["Ga", 0.0284, 0.4977, 0.8842], ["Ga", 0.0262, 0.3554, 0.9385], ["O", 0.1268, 0.1753, 0.8607], ["Ga", 0.1749, 0.3545, 0.8393], ["Ga", 0.8172, 0.8554, 0.7223], ["Ga", 0.3172, 0.7156, 0.8457], ["Ga", 0.8955, 0.1554, 0.7873], ["O", 0.6482, 0.3292, 0.6463], ["O", 0.0687, 0.672, 0.6912], ["O", 0.8741, 0.3758, 0.9135], ["O", 0.6687, 0.1266, 0.6949], ["O", 0.9831, 0.9963, 0.964], ["O", 0.9021, 0.5393, 0.8583], ["Ga", 0.5012, 0.3521, 0.9354], ["Ga", 0.5289, 0.4706, 0.8143], ["O", 0.0028, 0.705, 0.9172], ["Y", 0.2462, 0.7041, 0.7686], ["O", 0.8454, 0.6737, 0.9638], ["O", 0.1728, 0.8221, 0.6441], ["O", 0.4967, 0.0181, 0.9632], ["O", 0.8257, 0.1661, 0.9633], ["Ga", 0.1833, 0.13, 0.6683], ["O", 0.629, 0.3105, 0.746], ["O", 0.1371, 0.9665, 0.6933], ["O", 0.2717, 0.9306, 0.7533], ["O", 0.6729, 0.8343, 0.9623], ["O", 0.2059, 0.2717, 0.6949], ["O", 0.1736, 0.3248, 0.6427], ["O", 0.578, 0.4882, 0.8553], ["O", 0.5188, 0.5069, 0.9624], ["Ga", 0.6662, 0.6775, 0.934], ["O", 0.8523, 0.6737, 0.644], ["O", 0.5091, 0.1844, 0.9183], ["O", 0.1599, 0.0098, 0.9149], ["O", 0.4666, 0.9092, 0.8519], ["O", 0.5144, 0.481, 0.7119], ["Ga", 0.7452, 0.0297, 0.6716], ["O", 0.1727, 0.8733, 0.9634], ["Ga", 0.7661, 0.2742, 0.7244], ["Ga", 0.4516, 0.5045, 0.8812], ["Ga", 0.8272, 0.0062, 0.9366], ["Y", 0.6742, 0.5258, 0.6751], ["O", 0.3154, 0.6457, 0.6439], ["Ga", 0.9637, 0.8826, 0.7868], ["Y", 0.347, 0.704, 0.9189], ["O", 0.3708, 0.8705, 0.7005], ["O", 0.3696, 0.1324, 0.8558], ["O", 0.3249, 0.59, 0.6968], ["O", 0.6236, 0.771, 0.7363], ["O", 0.6604, 0.3936, 0.8118], ["O", 0.1508, 0.0262, 0.802], ["Ga", 0.1626, 0.1834, 0.9029], ["Ga", 0.472, 0.3105, 0.7297], ["O", 0.8496, 0.7263, 0.6986], ["Ga", 0.5426, 0.1552, 0.6699], ["Ga", 0.9653, 0.6881, 0.7279], ["O", 0.8326, 0.8471, 0.9186], ["O", 0.3554, 0.3401, 0.9065], ["O", 0.9833, 0.4907, 0.9635], ["O", 0.0715, 0.3022, 0.8035]]}, "structure_after_r2scan": {"lattice_angstrom": [[9.228, 5.328, 0.0], [-9.228, 5.328, 0.0], [0.0, 0.0, 45.048]], "sites_fractional": [["Si", 0.999, 0.4947, 0.6085], ["Si", 0.1683, 0.8298, 0.6073], ["Si", 0.0021, 0.9967, 0.6086], ["Si", 0.166, 0.3302, 0.6072], ["Si", 0.3301, 0.6636, 0.6072], ["Si", 0.3327, 0.1641, 0.6083], ["Si", 0.4968, 0.499, 0.6086], ["Si", 0.6685, 0.8376, 0.6117], ["Si", 0.4997, 0.999, 0.6083], ["Si", 0.6632, 0.3291, 0.6094], ["Si", 0.8361, 0.6655, 0.6073], ["Si", 0.8362, 0.166, 0.6091], ["C", 0.1646, 0.663, 0.5938], ["C", 0.3334, 0.9985, 0.5942], ["C", 0.1663, 0.1636, 0.5943], ["C", 0.333, 0.4988, 0.5939], ["C", 0.5, 0.8316, 0.5955], ["C", 0.4993, 0.3328, 0.595], ["C", 0.6667, 0.6674, 0.5964], ["C", 0.8349, 0.9982, 0.5954], ["C", 0.6676, 0.1659, 0.5951], ["C", 0.8311, 0.4955, 0.5951], ["C", 0.0016, 0.8315, 0.594], ["C", 0.0001, 0.3309, 0.5941], ["Si", 0.1661, 0.6658, 0.5522], ["Si", 0.3334, 0.9998, 0.5524], ["Si", 0.1663, 0.1657, 0.5524], ["Si", 0.3333, 0.4998, 0.5522], ["Si", 0.5004, 0.8332, 0.553], ["Si", 0.4999, 0.3333, 0.5527], ["Si", 0.6663, 0.6673, 0.5533], ["Si", 0.8335, 0.9994, 0.5531], ["Si", 0.667, 0.1669, 0.5529], ["Si", 0.8326, 0.4985, 0.5527], ["Si", 0.0004, 0.8333, 0.5523], ["Si", 0.9998, 0.3327, 0.5524], ["C", 0.1667, 0.5, 0.5386], ["C", 0.3333, 0.8333, 0.5386], ["C", 0.1667, 1.0, 0.5386], ["C", 0.3333, 0.3333, 0.5386], ["C", 0.5, 0.6667, 0.5386], ["C", 0.5, 0.1667, 0.5386], ["C", 0.6667, 0.5, 0.5386], ["C", 0.8333, 0.8333, 0.5386], ["C", 0.6667, 1.0, 0.5386], ["C", 0.8333, 0.3333, 0.5386], ["C", 0.0, 0.6667, 0.5386], ["C", 0.0, 0.1667, 0.5386], ["Si", 0.1667, 0.5, 0.4965], ["Si", 0.3333, 0.8333, 0.4965], ["Si", 0.1667, 1.0, 0.4965], ["Si", 0.3333, 0.3333, 0.4965], ["Si", 0.5, 0.6667, 0.4965], ["Si", 0.5, 0.1667, 0.4965], ["Si", 0.6667, 0.5, 0.4965], ["Si", 0.8333, 0.8333, 0.4965], ["Si", 0.6667, 1.0, 0.4965], ["Si", 0.8333, 0.3333, 0.4965], ["Si", 0.0, 0.6667, 0.4965], ["Si", 0.0, 0.1667, 0.4965], ["C", 0.1667, 0.6667, 0.4825], ["C", 0.3333, 0.0, 0.4825], ["C", 0.1667, 0.1667, 0.4825], ["C", 0.3333, 0.5, 0.4825], ["C", 0.5, 0.8333, 0.4825], ["C", 0.5, 0.3333, 0.4825], ["C", 0.6667, 0.6667, 0.4825], ["C", 0.8333, 0.0, 0.4825], ["C", 0.6667, 0.1667, 0.4825], ["C", 0.8333, 0.5, 0.4825], ["C", 0.0, 0.8333, 0.4825], ["C", 0.0, 0.3333, 0.4825], ["Si", 0.1667, 0.6667, 0.4406], ["Si", 0.3333, 0.0, 0.4406], ["Si", 0.1667, 0.1667, 0.4406], ["Si", 0.3333, 0.5, 0.4406], ["Si", 0.5, 0.8333, 0.4406], ["Si", 0.5, 0.3333, 0.4406], ["Si", 0.6667, 0.6667, 0.4406], ["Si", 0.8333, 0.0, 0.4406], ["Si", 0.6667, 0.1667, 0.4406], ["Si", 0.8333, 0.5, 0.4406], ["Si", 0.0, 0.8333, 0.4406], ["Si", 0.0, 0.3333, 0.4406], ["C", 1.0, 0.5, 0.4268], ["C", 0.1667, 0.8333, 0.4268], ["C", 0.0, 0.0, 0.4268], ["C", 0.1667, 0.3333, 0.4268], ["C", 0.3333, 0.6667, 0.4268], ["C", 0.3333, 0.1667, 0.4268], ["C", 0.5, 0.5, 0.4268], ["C", 0.6667, 0.8333, 0.4268], ["C", 0.5, 1.0, 0.4268], ["C", 0.6667, 0.3333, 0.4268], ["C", 0.8333, 0.6667, 0.4268], ["C", 0.8333, 0.1667, 0.4268], ["Si", 1.0, 0.5, 0.3848], ["Si", 0.1667, 0.8333, 0.3848], ["Si", 0.0, 0.0, 0.3848], ["Si", 0.1667, 0.3333, 0.3848], ["Si", 0.3333, 0.6667, 0.3848], ["Si", 0.3333, 0.1667, 0.3848], ["Si", 0.5, 0.5, 0.3848], ["Si", 0.6667, 0.8333, 0.3848], ["Si", 0.5, 1.0, 0.3848], ["Si", 0.6667, 0.3333, 0.3848], ["Si", 0.8333, 0.6667, 0.3848], ["Si", 0.8333, 0.1667, 0.3848], ["C", 0.1667, 0.6667, 0.3708], ["C", 0.3333, 0.0, 0.3708], ["C", 0.1667, 0.1667, 0.3708], ["C", 0.3333, 0.5, 0.3708], ["C", 0.5, 0.8333, 0.3708], ["C", 0.5, 0.3333, 0.3708], ["C", 0.6667, 0.6667, 0.3708], ["C", 0.8333, 0.0, 0.3708], ["C", 0.6667, 0.1667, 0.3708], ["C", 0.8333, 0.5, 0.3708], ["C", 0.0, 0.8333, 0.3708], ["C", 0.0, 0.3333, 0.3708], ["H", 0.1667, 0.6667, 0.347], ["H", 0.3333, 0.0, 0.347], ["H", 0.1667, 0.1667, 0.347], ["H", 0.3333, 0.5, 0.347], ["H", 0.5, 0.8333, 0.347], ["H", 0.5, 0.3333, 0.347], ["H", 0.6667, 0.6667, 0.347], ["H", 0.8333, 0.0, 0.347], ["H", 0.6667, 0.1667, 0.347], ["H", 0.8333, 0.5, 0.347], ["H", 0.0, 0.8333, 0.347], ["H", 0.0, 0.3333, 0.347], ["Si", 0.9978, 0.4998, 1.0], ["Si", 0.1672, 0.8387, 0.0], ["Si", 0.9976, 0.0006, 0.0003], ["Si", 0.1639, 0.3336, 0.9993], ["Si", 0.3325, 0.6682, 0.9995], ["Si", 0.3355, 0.1711, 0.9999], ["Si", 0.5015, 0.5016, 0.999], ["Si", 0.6656, 0.8331, 0.9992], ["Si", 0.4989, 0.0009, 0.0002], ["Si", 0.6679, 0.3332, 0.0001], ["Si", 0.8338, 0.6673, 0.0008], ["Si", 0.833, 0.1675, 0.0008], ["C", 0.1649, 0.6688, 0.0131], ["C", 0.3341, 0.003, 0.0139], ["C", 0.1668, 0.1673, 0.0132], ["C", 0.3336, 0.5004, 0.0129], ["C", 0.5003, 0.8349, 0.0135], ["C", 0.5018, 0.3356, 0.0135], ["C", 0.6666, 0.6678, 0.0135], ["C", 0.8317, 0.0007, 0.0139], ["C", 0.6663, 0.167, 0.0139], ["C", 0.8321, 0.5003, 0.014], ["C", 0.9995, 0.8347, 0.0141], ["C", 0.9987, 0.3343, 0.0142], ["Si", 0.1661, 0.6669, 0.0554], ["Si", 0.3334, 0.0004, 0.0558], ["Si", 0.1668, 0.1667, 0.0555], ["Si", 0.3335, 0.4999, 0.0552], ["Si", 0.5003, 0.8336, 0.0555], ["Si", 0.5003, 0.3338, 0.0557], ["Si", 0.6663, 0.6668, 0.0556], ["Si", 0.8327, 0.9999, 0.0558], ["Si", 0.6666, 0.1666, 0.0559], ["Si", 0.833, 0.4998, 0.0559], ["Si", 1.0, 0.8335, 0.0559], ["Si", 0.9998, 0.3335, 0.0559], ["C", 0.1667, 0.5, 0.0697], ["C", 0.3333, 0.8333, 0.0697], ["C", 0.1667, 1.0, 0.0697], ["C", 0.3333, 0.3333, 0.0697], ["C", 0.5, 0.6667, 0.0697], ["C", 0.5, 0.1667, 0.0697], ["C", 0.6667, 0.5, 0.0697], ["C", 0.8333, 0.8333, 0.0697], ["C", 0.6667, 1.0, 0.0697], ["C", 0.8333, 0.3333, 0.0697], ["C", 0.0, 0.6667, 0.0697], ["C", 0.0, 0.1667, 0.0697], ["Si", 0.1667, 0.5, 0.1118], ["Si", 0.3333, 0.8333, 0.1118], ["Si", 0.1667, 1.0, 0.1118], ["Si", 0.3333, 0.3333, 0.1118], ["Si", 0.5, 0.6667, 0.1118], ["Si", 0.5, 0.1667, 0.1118], ["Si", 0.6667, 0.5, 0.1118], ["Si", 0.8333, 0.8333, 0.1118], ["Si", 0.6667, 1.0, 0.1118], ["Si", 0.8333, 0.3333, 0.1118], ["Si", 0.0, 0.6667, 0.1118], ["Si", 0.0, 0.1667, 0.1118], ["C", 0.1667, 0.6667, 0.1258], ["C", 0.3333, 0.0, 0.1258], ["C", 0.1667, 0.1667, 0.1258], ["C", 0.3333, 0.5, 0.1258], ["C", 0.5, 0.8333, 0.1258], ["C", 0.5, 0.3333, 0.1258], ["C", 0.6667, 0.6667, 0.1258], ["C", 0.8333, 0.0, 0.1258], ["C", 0.6667, 0.1667, 0.1258], ["C", 0.8333, 0.5, 0.1258], ["C", 0.0, 0.8333, 0.1258], ["C", 0.0, 0.3333, 0.1258], ["Si", 0.1667, 0.6667, 0.1677], ["Si", 0.3333, 0.0, 0.1677], ["Si", 0.1667, 0.1667, 0.1677], ["Si", 0.3333, 0.5, 0.1677], ["Si", 0.5, 0.8333, 0.1677], ["Si", 0.5, 0.3333, 0.1677], ["Si", 0.6667, 0.6667, 0.1677], ["Si", 0.8333, 0.0, 0.1677], ["Si", 0.6667, 0.1667, 0.1677], ["Si", 0.8333, 0.5, 0.1677], ["Si", 0.0, 0.8333, 0.1677], ["Si", 0.0, 0.3333, 0.1677], ["C", 1.0, 0.5, 0.1815], ["C", 0.1667, 0.8333, 0.1815], ["C", 0.0, 0.0, 0.1815], ["C", 0.1667, 0.3333, 0.1815], ["C", 0.3333, 0.6667, 0.1815], ["C", 0.3333, 0.1667, 0.1815], ["C", 0.5, 0.5, 0.1815], ["C", 0.6667, 0.8333, 0.1815], ["C", 0.5, 1.0, 0.1815], ["C", 0.6667, 0.3333, 0.1815], ["C", 0.8333, 0.6667, 0.1815], ["C", 0.8333, 0.1667, 0.1815], ["Si", 1.0, 0.5, 0.2236], ["Si", 0.1667, 0.8333, 0.2236], ["Si", 0.0, 0.0, 0.2236], ["Si", 0.1667, 0.3333, 0.2236], ["Si", 0.3333, 0.6667, 0.2236], ["Si", 0.3333, 0.1667, 0.2236], ["Si", 0.5, 0.5, 0.2236], ["Si", 0.6667, 0.8333, 0.2236], ["Si", 0.5, 1.0, 0.2236], ["Si", 0.6667, 0.3333, 0.2236], ["Si", 0.8333, 0.6667, 0.2236], ["Si", 0.8333, 0.1667, 0.2236], ["C", 0.1667, 0.6667, 0.2376], ["C", 0.3333, 0.0, 0.2376], ["C", 0.1667, 0.1667, 0.2376], ["C", 0.3333, 0.5, 0.2376], ["C", 0.5, 0.8333, 0.2376], ["C", 0.5, 0.3333, 0.2376], ["C", 0.6667, 0.6667, 0.2376], ["C", 0.8333, 0.0, 0.2376], ["C", 0.6667, 0.1667, 0.2376], ["C", 0.8333, 0.5, 0.2376], ["C", 0.0, 0.8333, 0.2376], ["C", 0.0, 0.3333, 0.2376], ["H", 0.1667, 0.6667, 0.2613], ["H", 0.3333, 0.0, 0.2613], ["H", 0.1667, 0.1667, 0.2613], ["H", 0.3333, 0.5, 0.2613], ["H", 0.5, 0.8333, 0.2613], ["H", 0.5, 0.3333, 0.2613], ["H", 0.6667, 0.6667, 0.2613], ["H", 0.8333, 0.0, 0.2613], ["H", 0.6667, 0.1667, 0.2613], ["H", 0.8333, 0.5, 0.2613], ["H", 0.0, 0.8333, 0.2613], ["H", 0.0, 0.3333, 0.2613], ["O", 0.3214, 0.3385, 0.8129], ["O", 0.0416, 0.1762, 0.7548], ["O", 0.0811, 0.8481, 0.8565], ["Ga", 0.4386, 0.5765, 0.7282], ["Ga", 0.9904, 0.8438, 0.9401], ["Ga", 0.6601, 0.1595, 0.9395], ["O", 0.6939, 0.0391, 0.9139], ["O", 0.9543, 0.3226, 0.7083], ["Ga", 0.6552, 0.2512, 0.7843], ["O", 0.0034, 0.4885, 0.6442], ["O", 0.9006, 0.7001, 0.807], ["O", 0.1806, 0.672, 0.8765], ["Ga", 0.2163, 0.3131, 0.7758], ["Ga", 0.011, 0.6764, 0.8331], ["O", 0.7514, 0.0852, 0.8216], ["O", 0.3339, 0.6773, 0.9642], ["O", 0.4988, 0.9992, 0.6445], ["Ga", 0.312, 0.0597, 0.78], ["Y", 0.8211, 0.1436, 0.872], ["O", 0.3528, 0.1819, 0.9628], ["O", 0.4851, 0.0822, 0.7959], ["O", 0.027, 0.5935, 0.7524], ["O", 0.6747, 0.4998, 0.9191], ["O", 0.1504, 0.4789, 0.9134], ["Ga", 0.2582, 0.7387, 0.6718], ["O", 0.8595, 0.0137, 0.7029], ["O", 0.5152, 0.6448, 0.907], ["Ga", 0.6277, 0.7707, 0.7795], ["Ga", 0.9611, 0.4609, 0.6826], ["Ga", 0.5525, 0.9706, 0.8161], ["O", 0.4866, 0.5009, 0.646], ["O", 0.0188, 0.987, 0.6454], ["O", 0.3009, 0.5051, 0.7586], ["Ga", 0.8487, 0.5128, 0.9362], ["O", 0.1468, 0.3245, 0.9639], ["O", 0.9847, 0.1622, 0.9146], ["Ga", 0.2866, 0.9643, 0.7138], ["Ga", 0.3142, 0.4772, 0.665], ["Ga", 0.1443, 0.8207, 0.8924], ["O", 0.0137, 0.34, 0.8596], ["O", 0.6735, 0.3279, 0.9627], ["O", 0.4214, 0.1576, 0.7008], ["Ga", 0.6975, 0.391, 0.8533], ["Ga", 0.3326, 0.0165, 0.941], ["Ga", 0.0251, 0.1979, 0.7153], ["O", 0.9367, 0.813, 0.7465], ["O", 0.6558, 0.209, 0.8663], ["O", 0.3366, 0.1617, 0.6448], ["O", 0.8019, 0.4488, 0.7036], ["O", 0.3265, 0.5284, 0.8546], ["O", 0.5908, 0.5928, 0.788], ["O", 0.6751, 0.8551, 0.6482], ["O", 0.4859, 0.8105, 0.7913], ["Ga", 0.0067, 0.8061, 0.6674], ["Ga", 0.1819, 0.039, 0.8431], ["O", 0.7865, 0.2083, 0.7653], ["O", 0.3394, 0.9044, 0.9074], ["Ga", 0.4679, 0.0684, 0.8798], ["O", 0.8435, 0.169, 0.645], ["O", 0.8217, 0.9281, 0.7841], ["O", 0.3336, 0.2247, 0.7603], ["O", 0.1785, 0.6762, 0.8161], ["Ga", 0.0208, 0.4803, 0.8846], ["Ga", 0.0182, 0.3422, 0.9394], ["O", 0.124, 0.1596, 0.8612], ["Ga", 0.1684, 0.3361, 0.8397], ["Ga", 0.8108, 0.8418, 0.7225], ["Ga", 0.309, 0.6965, 0.8459], ["Ga", 0.8897, 0.1369, 0.7873], ["O", 0.6477, 0.3243, 0.647], ["O", 0.067, 0.6647, 0.691], ["O", 0.8661, 0.3621, 0.9142], ["O", 0.6673, 0.1257, 0.6943], ["O", 0.9796, 0.9885, 0.9639], ["O", 0.895, 0.5203, 0.8585], ["Ga", 0.4992, 0.3425, 0.9362], ["Ga", 0.5224, 0.4513, 0.8146], ["O", 0.9995, 0.6938, 0.9178], ["Y", 0.2357, 0.6831, 0.7685], ["O", 0.8424, 0.6672, 0.9639], ["O", 0.1672, 0.8191, 0.644], ["O", 0.4967, 0.0144, 0.9634], ["O", 0.8264, 0.1633, 0.9632], ["Ga", 0.1818, 0.1236, 0.6688], ["O", 0.6243, 0.2952, 0.7464], ["O", 0.1321, 0.9579, 0.6935], ["O", 0.2663, 0.9129, 0.7534], ["O", 0.6711, 0.8299, 0.9624], ["O", 0.1964, 0.2555, 0.6963], ["O", 0.1769, 0.3269, 0.6433], ["O", 0.5705, 0.4688, 0.8556], ["O", 0.5183, 0.5022, 0.9623], ["Ga", 0.6624, 0.6672, 0.9343], ["O", 0.848, 0.6678, 0.6437], ["O", 0.5056, 0.1737, 0.9182], ["O", 0.1566, 0.9979, 0.915], ["O", 0.4605, 0.8879, 0.8518], ["O", 0.5161, 0.4679, 0.7127], ["Ga", 0.741, 0.0234, 0.6714], ["O", 0.1704, 0.8671, 0.9636], ["Ga", 0.7645, 0.2657, 0.725], ["Ga", 0.4475, 0.4903, 0.8815], ["Ga", 0.8234, 0.9948, 0.9373], ["Y", 0.6706, 0.5179, 0.6747], ["O", 0.3141, 0.6459, 0.6439], ["Ga", 0.9565, 0.8606, 0.7863], ["Y", 0.3398, 0.6877, 0.9192], ["O", 0.3688, 0.8675, 0.6988], ["O", 0.3638, 0.1104, 0.855], ["O", 0.3278, 0.5816, 0.6974], ["O", 0.6172, 0.7537, 0.7368], ["O", 0.6536, 0.3742, 0.8122], ["O", 0.1438, 0.006, 0.8019], ["Ga", 0.1584, 0.1707, 0.9035], ["Ga", 0.4669, 0.2958, 0.7303], ["O", 0.8426, 0.7201, 0.6971], ["Ga", 0.534, 0.1455, 0.6698], ["Ga", 0.9429, 0.6532, 0.7265], ["O", 0.8285, 0.8357, 0.9187], ["O", 0.3513, 0.327, 0.9069], ["O", 0.9802, 0.4842, 0.9636], ["O", 0.0646, 0.2816, 0.804]]}, "definitions": "The barrier for holes is the channel's valence edge less the insulator's, and that for electrons is the insulator's conduction edge less the channel's. By our own rule, the glass's valence edge passes over one filled level for every 20 anions, which in oxides usually puts it 0.2 to 0.7 eV under the highest, and with nitrogen can put it further. Its conduction edge passes over up to as many empty levels that are spread over fewer than ten atoms.", "notes_on_the_results": {"known_limit": "Against 12 measured cases on GaN and SiC, ten of this method's conduction edges were within about 0.8 eV, as often high as low. MgO's was about 3 eV too low, and that of an oxide of Al and Ti 1.5 eV too high. So a change in the barrier for electrons between insulators was no better than predicting none. "}, "run_times": ["r²SCAN and HSE06 on the channel's crystal (8 atoms): 8 s on 16 vCPUs (Intel Xeon).", "melt, quench and vibrations of the glass with PET-MAD, 6 runs (120 atoms): 2,027 to 2,249 s each on 4 vCPUs (AMD EPYC).", "r²SCAN relaxation of the glass in the DFT code, 6 runs (120 atoms): 120 to 262 s each on 16 vCPUs (AMD EPYC).", "levels of the glass in the DFT code, once with HSE06 and twice with dielectric-dependent PBE0, 6 runs (120 atoms): 415 to 576 s each on 16 vCPUs (AMD EPYC, Intel Xeon).", "melt and quench of the insulator on the channel with PET-MAD, 10 runs (290 atoms): 598 to 3,081 s each on 16 vCPUs (AMD EPYC, Intel Xeon).", "r²SCAN relaxation of the stack in the DFT code, 10 runs (386 atoms): 175 to 486 s each on 16 vCPUs (AMD EPYC, Intel Xeon)."]}